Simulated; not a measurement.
{"formula": "CsKZrSe3", "space_group": "C2/c", "property": "spin–orbit splittings at the band edges", "method": {"name": "r²SCAN with spin–orbit coupling", "program": "dft", "known_error": "In our tests on 11 semiconductors with no atom heavier than tellurium, r²SCAN's split-off energies were typically 5% under the measured ones (in Carrier and Wei, arXiv:cond-mat/0403409), while its gaps are usually too narrow, and its spin splittings have had only one test against measurement (Sakano et al., arXiv:1205.3005)."}, "notes": ["The bands, and so the gap, were made self-consistent with spin–orbit coupling, with no atom moved.", "The crystal has an inversion, which with time reversal keeps every level twofold, so no band's spins are split.", "Coordinates of k are in the reciprocal axes of the conventional cell.", "The remaining notes are on the crystal's structure and ground state.", "The gap in r²SCAN+rVV10 is typically 20 to 30% too narrow, by our tests."], "values": {"r²SCAN_gap_without_the_coupling_eV": 1.93, "r²SCAN_gap_with_the_coupling_eV": 1.92, "valence_top_at": "Γ", "conduction_bottom_at": "near k = (0.23, 0.98, 0.31)", "valence_spin_splitting_meV": 0, "valence_spin_splitting_coefficient_α_eV_Å": 0, "conduction_spin_splitting_meV": 0, "conduction_spin_splitting_coefficient_α_eV_Å": 0}, "structure": {"cell": {"a": 7.657, "b": 15.474, "c": 7.197, "beta": 104.1}, "sites": [["Cs", "4e", 0, 0.254, 0.25], ["K", "4e", 0, 0.5893, 0.25], ["Zr", "4e", 0, 0.9527, 0.25], ["Se", "4e", 0, 0.7911, 0.25], ["Se", "8f", 0.2222, 0.0445, 0.5053]], "relaxed_in": "r²SCAN+rVV10", "starting_structure": "a calculated one from the Alexandria database"}, "ground_state": {"method": "r²SCAN+rVV10", "program": "dft", "energy_above_hull_meV_per_atom": 26, "magnetic_order": "none"}, "notes_on_the_results": {"notes": ["Without the coupling, the valence edge at Γ has three levels within 246 meV. With it, the second pair of levels there lies 155 meV lower than the first, and the third 237 meV lower. The closest fit to one threefold level has a split-off energy of under 1 meV. That doesn't count as a value, since the fit misses one of the levels by 6.2 meV.", "Without the coupling, the conduction edge isn't a threefold level that lies clear of the other bands, so it gets no split-off energy."]}, "run_times": {"this_property": ["r²SCAN single point, 2 runs (12 atoms): 21 s (24 k-points) and 48 s (96 k-points) on 4 vCPUs (Intel Xeon).", "r²SCAN single point with band energies, 2 runs (12 atoms, 24 k-points): 6 s (bands at 40 k-points) and 20 s (bands at 81 k-points) on 16 vCPUs.", "r²SCAN+SOC single point with band energies (12 atoms, 24 k-points, with a search for the band edges over many further k-points): 17 s on 16 vCPUs (AMD EPYC).", "Together these used 16 vCPU-minutes."]}}